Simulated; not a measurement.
{"formula": "(N2H5)(H2PO4)", "space_group": "P2_12_12_1", "property": "effective masses", "method": {"name": "r²SCAN+rVV10 without spin–orbit coupling or phonons, as the bare bands' conductivity masses, averaged over each edge's carriers at 300 K", "program": "The DFT code and BoltzTraP2 26.3.1"}, "notes": ["A carrier's mass is the harmonic mean over directions.", "The distance to the next band is the least at one k-point, among the states within 0.1 eV of the edge.", "Coordinates of k are in the reciprocal axes of the conventional cell.", "The remaining notes are on the crystal's structure and ground state.", "In a crystal of molecules, the gap in r²SCAN+rVV10 was typically 35 to 45% narrower than by G₀W₀ in our tests."], "caution": "Some of these results are doubtful; see the notes after them.", "values": {"electron_mass_mₑ": 0.72, "electron_masses_by_direction_mₑ": {"along c": 0.55, "along a": 0.63, "along b": 1.4}, "electron_density_of_states_mass_mₑ": 0.77, "effective_density_of_conduction_states_at_300_K_per_cm3": 1.7e+19, "conduction_bottom_at": "Γ", "distance_to_the_next_conduction_band_eV": 1.08, "hole_mass_mₑ": 13, "hole_masses_by_direction_mₑ": {"along b": 7.9, "along a": 13, "along c": 34}, "hole_density_of_states_mass_mₑ": 15, "effective_density_of_valence_states_at_300_K_per_cm3": 1.4e+21, "valence_top_at": "zone-boundary point k = (0, 0, 0.5)", "distance_to_the_next_valence_band_eV": 0.0}, "structure": {"cell": {"a": 5.577, "b": 7.738, "c": 10.419}, "sites": [["P", "4a", 0.0927, 0.1845, 0.1512], ["O", "4a", 0.1378, 0.0761, 0.2758], ["O", "4a", 0.1904, 0.6885, 0.3598], ["O", "4a", 0.1897, 0.3653, 0.1732], ["O", "4a", 0.2017, 0.0962, 0.0349], ["N", "4a", 0.0488, 0.6503, 0.9068], ["N", "4a", 0.0943, 0.3058, 0.5953], ["H", "4a", 0.0054, 0.9871, 0.2962], ["H", "4a", 0.02, 0.9077, 0.917], ["H", "4a", 0.0635, 0.0468, 0.5722], ["H", "4a", 0.1375, 0.6304, 0.8204], ["H", "4a", 0.1637, 0.3159, 0.6856], ["H", "4a", 0.1798, 0.6631, 0.9798], ["H", "4a", 0.2452, 0.7739, 0.429]], "relaxed_in": "r²SCAN+rVV10", "starting_structure": "a measured one from the Crystallography Open Database"}, "ground_state": {"method": "r²SCAN+rVV10", "program": "dft", "energy_above_hull_meV_per_atom": 106, "magnetic_order": "none"}, "notes_on_the_results": {"notes": ["The valence band comes within 0.02 eV of its top at Γ too.", "Two bands meet at the valence top, to within 5 meV."], "on_the_method": {"known_error": "We have no test on crystals of molecules or on bands as narrow as its holes', whose masses depend strongly on the functional, and whose real carriers often hop as small polarons."}}, "run_times": {"this_property": ["r²SCAN+rVV10 single point with band energies, 6 runs (56 atoms, 24 k-points): from 8 s (bands at 1 k-point) to 71 s (bands at 320 k-points) on 16 vCPUs (AMD EPYC), summing to 3.9 min.", "BoltzTraP2, band interpolation and Boltzmann transport (56 atoms, 12 bands, 365 irreducible k-points): 5 s on 4 vCPUs (Intel Xeon).", "Together these used 62 vCPU-minutes."]}}